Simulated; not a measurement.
{"formula": "K2MgPuCl6", "space_group": "P2_1/c", "property": "electric field gradients and quadrupole couplings", "method": {"name": "r²SCAN+U (U = 1 eV on Pu)", "program": "dft", "known_error": "In our tests on 74 crystals, none a known magnet or with a U, 83 quadrupole couplings lay typically 10% from the measured ones, but small ones can be far off, and in four salts with nearly degenerate d orbitals Fe's Mössbauer splittings were mostly 1.6 to 3 times too large."}, "notes": ["The gradients are for atoms at rest. Vzz is the tensor's principal value of largest size. A coupling is the size of eQVzz/h, for the isotope's tabulated quadrupole moment Q (Stone, IAEA, INDC(NDS)-0833, 2021). A site's number counts its element's sites in the structure's order.", "Spin–orbit coupling is left out, which can move the gradients at and beside Pu. In our tests it moved some heavy elements' by next to nothing, and Bi's in Bi₂Se₃ by over half.", "The gradients are those of the magnetic state, whose order, uneven filling of the orbitals or slight distortion can give a site a gradient or an asymmetry that the structure's symmetry forbids. Where it makes a site's atoms differ, the largest is given. An NQR line leaves out the hyperfine field of that order, which would split it.", "The remaining notes are on the crystal's structure and ground state.", "In our tests, r²SCAN+U put plutonium's dihalides, Pu₂Cl₅ and Pu₂Br₅ 40 to 110 meV per atom below mixtures of the metal and the trihalide. That is doubtful, since a study of the phase diagram of Pu and PuCl₃ found no lower chloride (Los Alamos report LADC-5728).", "With spin–orbit coupling a gap in r²SCAN+U is usually too narrow, so it needn't be nearer the real one than the gap without.", "r²SCAN+U can choose the wrong magnetic order, or give one to a crystal that really has none."], "caution": "The crystal's structure or ground state is in some doubt; see the notes after the results.", "values": {"sites": {"K": {"Vzz_1e21_V_per_m2": -0.78, "asymmetry": 0.36, "isotope": "39K", "quadrupole_coupling_size_MHz": 1.14, "highest_NQR_line_MHz": 0.581}, "Mg": {"Vzz_1e21_V_per_m2": 0.23, "asymmetry": 0.09, "isotope": "25Mg", "quadrupole_coupling_size_MHz": 1.1, "highest_NQR_line_MHz": 0.331}, "Pu": {"Vzz_1e21_V_per_m2": null}, "Cl1": {"Vzz_1e21_V_per_m2": 5.43, "asymmetry": 0.12, "Vzz_axis": "towards a neighbouring Mg", "isotope": "35Cl", "quadrupole_coupling_size_MHz": 10.7, "highest_NQR_line_MHz": 5.38}, "Cl2": {"Vzz_1e21_V_per_m2": 5.32, "asymmetry": 0.06, "Vzz_axis": "towards a neighbouring Mg", "isotope": "35Cl", "quadrupole_coupling_size_MHz": 10.5, "highest_NQR_line_MHz": 5.26}, "Cl3": {"Vzz_1e21_V_per_m2": 5.49, "asymmetry": 0.23, "Vzz_axis": "towards a neighbouring Mg", "isotope": "35Cl", "quadrupole_coupling_size_MHz": 10.8, "highest_NQR_line_MHz": 5.47}}}, "structure": {"cell": {"a": 7.185, "b": 7.497, "c": 12.511, "beta": 124.41}, "sites": [["K", "4e", 0.225, 0.0689, 0.7476], ["Mg", "2a", 0, 0, 0], ["Pu", "2d", 0.5, 0, 0.5], ["Cl", "4e", 0.1265, 0.217, 0.4463], ["Cl", "4e", 0.2355, 0.6857, 0.4514], ["Cl", "4e", 0.3308, 0.0275, 0.2318]], "relaxed_in": "r²SCAN+U (U = 1 eV on Pu)", "starting_structure": "a calculated one from the Alexandria database"}, "ground_state": {"method": "r²SCAN+U", "program": "dft", "energy_above_hull_meV_per_atom": 29, "magnetic_order": "ferromagnetic", "kind_of_order_is_decided_in_this_method": false}, "notes_on_the_results": {"notes": ["In 10²¹ V/m², Vzz comes out as +3.68 (asymmetry 0.71) at Pu. That isn't given as a value, since the f shell may be partly filled, and this calculation can't be relied on for which of its orbitals are filled.", "By Löwdin's projections, Cl1's p orbital along the axis of Vzz holds 1.84 electrons, and the two across it 1.91 each on average; Cl2's p orbital along the axis of Vzz holds 1.84 electrons, and the two across it 1.91 each on average; Cl3's p orbital along the axis of Vzz holds 1.83 electrons, and the two across it 1.91 each on average. These counts move charge from anions to cations, so they compare only between sites with like neighbours, and to about 0.03 electron. In our tests an imbalance of under 0.2 electron followed the gradient poorly.", "The remaining notes are on the crystal's structure and ground state.", "The ground state's moments on plutonium are the spins alone, without the orbital moments that spin–orbit coupling brings. The real moments on plutonium, and their order, may be quite different, or they may vanish.", "The magnetic order is undecided, since the lowest states are too close to rank with confidence. The spins lie 7.2 Å or more apart and hardly couple, so they would be paramagnetic at all but the lowest temperatures.", "The gap depends on the order: in r²SCAN+U and on the same k-points, another state, with opposed spins and no net moment, has a gap that is 0.12 eV wider.", "The electrons with a U may settle in several states, and this is the lowest that a search found in this cell."]}, "run_times": {"this_property": ["r²SCAN+U single point with electric field gradients (20 atoms, 96 k-points, spin-polarised): 81 s on 16 vCPUs (Intel Xeon).", "r²SCAN+U single point (20 atoms, 96 k-points, spin-polarised): 43 s on 16 vCPUs (AMD EPYC).", "Together these used 33 vCPU-minutes."]}}